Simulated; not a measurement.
{"formula": "ScWReO8", "space_group": "P3m1", "property": "electric field gradients and quadrupole couplings", "method": {"name": "r²SCAN+rVV10", "program": "dft", "known_error": "In our tests on 74 crystals, 83 quadrupole couplings of various elements lay typically 10% from the measured ones, and within 25% four times in five, though small ones can be far off."}, "notes": ["The gradients are for atoms at rest. Vzz is the tensor's principal value of largest size. A coupling is the size of eQVzz/h, for the isotope's tabulated quadrupole moment Q (Stone, IAEA, INDC(NDS)-0833, 2021). A site's number counts its element's sites in the structure's order. The gradients are calculated with harder PAW data than usual, which can change the gradients at elements other than Re by about a tenth.", "Spin–orbit coupling is left out, which can move the gradients at and beside W and Re. In our tests it moved some heavy elements' by next to nothing, and Bi's in Bi₂Se₃ by over half.", "The remaining notes are on the crystal's structure and ground state.", "In a wide-gap oxide of Ti, V, Nb, Ta, Mo or W, the gap in r²SCAN+rVV10 is typically 0 to 15% below the measured edge of absorption, by our tests."], "values": {"sites": {"Sc": {"Vzz_1e21_V_per_m2": 1.34, "asymmetry": 0.0, "isotope": "45Sc", "quadrupole_coupling_size_MHz": 7.13, "highest_NQR_line_MHz": 1.53}, "W": {"Vzz_1e21_V_per_m2": 4.09, "asymmetry": 0.0}, "Re": {"Vzz_1e21_V_per_m2": 5.26, "asymmetry": 0.0, "Vzz_axis": "along c (towards a neighbouring O)", "isotope": "187Re", "quadrupole_coupling_size_MHz": 247, "highest_NQR_line_MHz": 74.0}, "O1": {"Vzz_1e21_V_per_m2": -0.31, "asymmetry": 0.0, "isotope": "17O", "quadrupole_coupling_size_MHz": 0.193, "highest_NQR_line_MHz": 0.058}, "O2": {"Vzz_1e21_V_per_m2": 1.81, "asymmetry": 0.0, "isotope": "17O", "quadrupole_coupling_size_MHz": 1.12, "highest_NQR_line_MHz": 0.337}, "O3": {"Vzz_1e21_V_per_m2": 2.76, "asymmetry": 0.43, "isotope": "17O", "quadrupole_coupling_size_MHz": 1.71, "highest_NQR_line_MHz": 0.496}, "O4": {"Vzz_1e21_V_per_m2": 3.94, "asymmetry": 0.22, "isotope": "17O", "quadrupole_coupling_size_MHz": 2.44, "highest_NQR_line_MHz": 0.726}}}, "structure": {"cell": {"a": 5.886, "c": 5.735}, "sites": [["Sc", "1a", 0, 0, 0], ["W", "1b", "1/3", "2/3", 0.2828], ["Re", "1c", "2/3", "1/3", 0.6788], ["O", "1b", "1/3", "2/3", 0.5847], ["O", "1c", "2/3", "1/3", 0.3819], ["O", "3d", 0.1672, 0.8328, 0.1837], ["O", "3d", 0.8278, 0.1722, 0.7756]], "relaxed_in": "r²SCAN+rVV10", "starting_structure": "a calculated one, made by putting other elements into a structure from the Materials Project or the Crystallography Open Database and relaxing it with the learned potential PET-OMat"}, "ground_state": {"method": "r²SCAN+rVV10", "program": "dft", "energy_above_hull_meV_per_atom": 5, "magnetic_order": "none"}, "notes_on_the_results": {"notes": ["By Löwdin's projections, Re's d orbitals hold 4.55 electrons, and dxy + dx²−y² − (dxz + dyz)/2 − dz² is −0.06, with z along the axis of Vzz. These counts move charge from anions to cations, so they compare only between sites with like neighbours, and to about 0.03 electron. A positive imbalance makes Vzz more positive, but uneven p orbitals, which aren't counted, often outweigh it."]}, "run_times": {"this_property": ["r²SCAN+rVV10 single point with electric field gradients (11 atoms, 336 k-points, 800 eV cutoff): 94 s on 4 vCPUs (Intel Xeon).", "r²SCAN+rVV10 single point (11 atoms, 336 k-points): 34 s on 4 vCPUs (Intel Xeon).", "Together these used 8.5 vCPU-minutes."]}}